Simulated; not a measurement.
{"formula": "Cs13Nb2In6As10", "space_group": "P-1", "property": "electric field gradients and quadrupole couplings", "method": {"name": "r²SCAN+rVV10", "program": "dft", "known_error": "In our tests on 74 crystals, none a known magnet or with a U, 83 quadrupole couplings lay typically 10% from the measured ones, but small ones can be far off, and in four salts with nearly degenerate d orbitals Fe's Mössbauer splittings were mostly 1.6 to 3 times too large."}, "notes": ["The gradients are for atoms at rest. Vzz is the tensor's principal value of largest size. A coupling is the size of eQVzz/h, for the isotope's tabulated quadrupole moment Q (Stone, IAEA, INDC(NDS)-0833, 2021). A site's number counts its element's sites in the structure's order.", "Spin–orbit coupling is left out, which can move the gradients at and beside In. In our tests it moved some heavy elements' by next to nothing, and Bi's in Bi₂Se₃ by over half.", "The gradients are those of the magnetic state, whose order, uneven filling of the orbitals or slight distortion can give a site a gradient or an asymmetry that the structure's symmetry forbids. Where it makes a site's atoms differ, the largest is given. An NQR line leaves out the hyperfine field of that order, which would split it.", "The remaining notes are on the crystal's structure and ground state.", "r²SCAN+rVV10 can choose the wrong magnetic order, or give one to a crystal that really has none."], "caution": "Some of these results are doubtful; see the notes after them.", "structure": {"cell": {"a": 9.609, "b": 9.543, "c": 13.946, "alpha": 84.17, "beta": 81.87, "gamma": 65.58}, "sites": [["Cs", "1a", 0, 0, 0], ["Cs", "2i", 0.0081, 0.6287, 0.6419], ["Cs", "2i", 0.1949, 0.5749, 0.9152], ["Cs", "2i", 0.2363, 0.1875, 0.5875], ["Cs", "2i", 0.3456, 0.0788, 0.8845], ["Cs", "2i", 0.4099, 0.3503, 0.1683], ["Cs", "2i", 0.4229, 0.7298, 0.5742], ["Nb", "2i", 0.129, 0.7601, 0.2262], ["In", "2i", 0.1204, 0.9491, 0.4134], ["In", "2i", 0.2269, 0.0666, 0.1715], ["In", "2i", 0.4798, 0.6957, 0.2935], ["As", "2i", 0.0053, 0.6285, 0.1587], ["As", "2i", 0.0492, 0.9605, 0.7448], ["As", "2i", 0.2224, 0.6335, 0.3859], ["As", "2i", 0.3788, 0.0157, 0.3409], ["As", "2i", 0.3584, 0.7568, 0.1113]], "relaxed_in": "r²SCAN+rVV10", "starting_structure": "a measured one from the Crystallography Open Database"}, "values": {"sites": {"Cs1": {"Vzz_1e21_V_per_m2": -17.2, "asymmetry": 0.17, "isotope": "133Cs", "quadrupole_coupling_size_MHz": 1.43, "highest_NQR_line_MHz": 0.306}, "Cs2": {"Vzz_1e21_V_per_m2": -7.38, "asymmetry": 0.52, "isotope": "133Cs", "quadrupole_coupling_size_MHz": 0.612, "highest_NQR_line_MHz": 0.127}, "Cs3": {"Vzz_1e21_V_per_m2": 5.84, "asymmetry": 0.68, "isotope": "133Cs", "quadrupole_coupling_size_MHz": 0.484, "highest_NQR_line_MHz": 0.099}, "Cs4": {"Vzz_1e21_V_per_m2": 9.92, "asymmetry": 0.4, "isotope": "133Cs", "quadrupole_coupling_size_MHz": 0.823, "highest_NQR_line_MHz": 0.173}, "Cs5": {"Vzz_1e21_V_per_m2": 6.89, "asymmetry": 0.41, "isotope": "133Cs", "quadrupole_coupling_size_MHz": 0.572, "highest_NQR_line_MHz": 0.12}, "Cs6": {"Vzz_1e21_V_per_m2": -7.05, "asymmetry": 0.56, "isotope": "133Cs", "quadrupole_coupling_size_MHz": 0.584, "highest_NQR_line_MHz": 0.121}, "Cs7": {"Vzz_1e21_V_per_m2": 3.7, "asymmetry": 0.68, "isotope": "133Cs", "quadrupole_coupling_size_MHz": 0.307, "highest_NQR_line_MHz": 0.063}, "Nb": {"Vzz_1e21_V_per_m2": -2.28, "asymmetry": 0.28, "isotope": "93Nb", "quadrupole_coupling_size_MHz": 17.7, "highest_NQR_line_MHz": 2.92}, "In1": {"Vzz_1e21_V_per_m2": -4.9, "asymmetry": 0.98, "isotope": "115In", "quadrupole_coupling_size_MHz": 91.5, "highest_NQR_line_MHz": 14.0}, "In2": {"Vzz_1e21_V_per_m2": -8.33, "asymmetry": 0.34, "isotope": "115In", "quadrupole_coupling_size_MHz": 156, "highest_NQR_line_MHz": 25.7}, "In3": {"Vzz_1e21_V_per_m2": -8.08, "asymmetry": 0.15, "isotope": "115In", "quadrupole_coupling_size_MHz": 151, "highest_NQR_line_MHz": 25.1}, "As1": {"Vzz_1e21_V_per_m2": -12.9, "asymmetry": 0.08, "Vzz_axis": "towards a neighbouring Nb", "isotope": "75As", "quadrupole_coupling_size_MHz": 96.7, "highest_NQR_line_MHz": 48.4}, "As2": {"Vzz_1e21_V_per_m2": -12.0, "asymmetry": 0.09, "Vzz_axis": "towards a neighbouring Nb", "isotope": "75As", "quadrupole_coupling_size_MHz": 90.3, "highest_NQR_line_MHz": 45.2}, "As3": {"Vzz_1e21_V_per_m2": -14.4, "asymmetry": 0.17, "Vzz_axis": "towards a neighbouring Nb", "isotope": "75As", "quadrupole_coupling_size_MHz": 108, "highest_NQR_line_MHz": 54.4}, "As4": {"Vzz_1e21_V_per_m2": 5.18, "asymmetry": 0.2, "Vzz_axis": "at 19° to its shortest bond (to In)", "isotope": "75As", "quadrupole_coupling_size_MHz": 39.0, "highest_NQR_line_MHz": 19.6}, "As5": {"Vzz_1e21_V_per_m2": -12.0, "asymmetry": 0.21, "Vzz_axis": "towards a neighbouring Nb", "isotope": "75As", "quadrupole_coupling_size_MHz": 90.4, "highest_NQR_line_MHz": 45.5}}}, "ground_state": {"method": "r²SCAN+rVV10", "program": "dft", "energy_above_hull_meV_per_atom": 14, "magnetic_order": "ferromagnetic", "kind_of_order_is_decided_in_this_method": false}, "notes_on_the_results": {"notes": ["By Löwdin's projections, As1's p orbital along the axis of Vzz holds 1.28 electrons, and the two across it 1.23 each on average; As3's p orbital along the axis of Vzz holds 1.33 electrons, and the two across it 1.20 each on average; As5's p orbital along the axis of Vzz holds 1.33 electrons, and the two across it 1.20 each on average. These counts move charge from anions to cations, so they compare only between sites with like neighbours, and to about 0.03 electron. In our tests an imbalance of under 0.2 electron followed the gradient poorly.", "Where the asymmetry is near 1, Vzz's sign and axis say little.", "The remaining notes are on the crystal's structure and ground state.", "The magnetic order is undecided, since a rougher run with opposed spins, which are slight within the atomic spheres, ended near or below parallel spins and wasn't followed up.", "In r²SCAN+rVV10, a gap as narrow as this crystal's is often half the real one, or less."]}, "run_times": {"this_property": ["r²SCAN+rVV10 single point with electric field gradients (31 atoms, 48 k-points, spin-polarised): 3.1 min on 16 vCPUs (AMD EPYC).", "r²SCAN+rVV10 single point (31 atoms, 48 k-points, spin-polarised): 5.6 min on 16 vCPUs (AMD EPYC).", "Together these used 2.3 vCPU-hours."]}}